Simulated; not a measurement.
{"formula": "Cs2Hg2NpSe5", "space_group": "P2/c", "property": "Mössbauer parameters", "of": {"nucleus": "237Np"}, "method": {"name": "r²SCAN+rVV10", "program": "dft", "known_error": "In our tests its isomer shifts missed 6 measured ones by 6 mm/s on average, of a range of 92."}, "notes": ["The parameters are for atoms at rest. They are calculated with harder PAW data than usual. Velocities are for the γ ray of 59.54 keV. The coupling is eQVzz, for the ground level's tabulated quadrupole moment Q of +3886 mb (Stone, IAEA, INDC(NDS)-0833, 2021).", "The isomer shift is against NpAl₂, from the density at the nucleus by a straight line that is fitted to the measured shifts of 6 sites. So few sites, of which only one is in a metal, make the known error itself unsure. The one of Np(VI) was missed by 16 mm/s when it was left out of the fit. We haven't compared this nucleus's calculated couplings with measured ones.", "Spin–orbit coupling is left out, which can move the gradients at and beside Hg and Np. In our tests it moved some heavy elements' by next to nothing, and Bi's in Bi₂Se₃ by over half.", "The gradients are those of the magnetic state, whose order, uneven filling of the orbitals or slight distortion can give a site a gradient or an asymmetry that the structure's symmetry forbids.", "The remaining notes are on the crystal's structure and ground state.", "A partly filled 5f shell has several states in r²SCAN, and a calculation can end in one that is up to 0.1 eV per atom above the lowest, with another gap and another ranking of the magnetic orders.", "The ground state's moments on neptunium are the spins alone, without the orbital moments that spin–orbit coupling brings. The real moments on neptunium, and their order, may be quite different, or they may vanish.", "r²SCAN puts the filled 5f levels of neptunium too high and the empty ones too low, so the real gap may be much wider than r²SCAN's.", "r²SCAN+rVV10 can choose the wrong magnetic order, or give one to a crystal that really has none."], "values": {"sites": {"Np": {"isomer_shift_mm_per_s": 1, "quadrupole_coupling_mm_per_s": null}}}, "structure": {"cell": {"a": 10.255, "b": 4.279, "c": 16.569, "beta": 115.33}, "sites": [["Cs", "4g", 0.2669, 0.1862, 0.0546], ["Hg", "4g", 0.3378, 0.1175, 0.8005], ["Np", "2e", 0, 0.2956, 0.25], ["Se", "2f", 0.5, 0.5779, 0.25], ["Se", "4g", 0.058, 0.2057, 0.655], ["Se", "4g", 0.2879, 0.3223, 0.3862]], "relaxed_in": "r²SCAN+rVV10", "starting_structure": "a guess, made by putting other elements into another crystal's structure, and relaxing or resizing it with learned potentials"}, "ground_state": {"method": "r²SCAN+rVV10", "program": "dft", "energy_above_hull_meV_per_atom": 0, "magnetic_order": "antiferromagnetic"}, "notes_on_the_results": {"notes": ["At Np the calculation gives a quadrupole coupling eQVzz of +27.78 mm/s, from Vzz = +14.2 at 60° to its shortest bond (to Se) and η = 0.33, with Vzz in 10²¹ V/m².", "No quadrupole coupling is given as a value, since the f shell may be partly filled, and this calculation can't be relied on for which of its orbitals are filled.", "No hyperfine field is given, since at Np it usually comes mostly from the 5f electrons' orbital moment, which needs spin–orbit coupling."]}, "run_times": {"this_property": ["r²SCAN+rVV10 single point with electric field gradients, with its SCF unconverged (40 atoms, 36 k-points, spin-polarised, 800 eV cutoff): 68 min on 32 vCPUs (Intel Xeon).", "r²SCAN+rVV10 single point with electric field gradients (40 atoms, 36 k-points, spin-polarised, 800 eV cutoff): 84 min on 32 vCPUs (Intel Xeon).", "Together these used 81 vCPU-hours."]}}